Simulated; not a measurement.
{"formula": "MgAu", "space_group": "Pm-3m", "property": "optical response and colour of a metal", "method": {"name": "r²SCAN", "program": "dft", "known_error": "In our tests on 21 metals, its reflectance near 633 nm missed the measured one by 4 percentage points in the median, but by 19 to 28 in copper, TiN and AuAl₂, and in an earlier test by 38 in VN."}, "notes": ["The spectrum is that of independent particles, without local fields or spin–orbit coupling. The free electrons' damping isn't calculated, but taken as 0.1 eV. The transitions between bands are smeared by 0.1 eV, and their lifetimes, which would smooth peaks and dips, are left out.", "A reflectance is a flat surface's at normal incidence, and the colour is that of its mirror reflection in daylight. They and ε are means over polarisations. The film is free-standing and has that mean ε, and the sunlight is AM1.5G. The sphere is far smaller than the wavelength, and a value for a range is a mean over photon energy.", "r²SCAN puts the filled d bands of Au too high, so any transitions from them begin too low, in a true metal by some tenths of an eV.", "The lowest plasmon is taken as the first energy at which ε₁ rises through zero with an ε₂ under 2, or under 5 if that zero is sharp. The strongest peak of energy loss can lie far higher."], "caution": "The crystal's structure or ground state is in some doubt; see the notes after the results.", "values": {"unscreened_plasma_energy_of_free_electrons_eV": 9.0, "lowest_plasmon_eV": 7.66, "interband_onset_eV": null, "reflectance_percent": {"450 nm": 88, "550 nm": 88, "633 nm": 87, "650 nm": 87}, "permittivity_at_633_nm": {"ε1": -32, "ε2": 14}, "interband_ε2": {"0.5 eV": 12, "0.75 eV": 15, "1 eV": 17, "1.25 eV": 23, "1.5 eV": 33, "2 eV": 12, "3 eV": 2.4, "5 eV": 2.4}, "plasmonic_quality_−ε1/ε2_at_633_nm": 2.3, "colour_CIELAB": {"L*": 95, "a*": 0, "b*": 0, "C*": 0}, "sunlight_absorbed_by_an_opaque_piece_percent": 14, "daylight_through_a_10_nm_film_percent": 23, "absorption_of_a_small_sphere_in_water_um2_per_um3": {"400 to 700 nm": 6.8, "700 to 1350 nm": 2.3}, "mean_interband_ε2_from_800_to_2500_nm": 20}, "structure": {"cell": {"a": 3.271}, "sites": [["Mg", "1a", 0, 0, 0], ["Au", "1b", 0.5, 0.5, 0.5]], "relaxed_in": "r²SCAN", "starting_structure": "a measured one from the Crystallography Open Database"}, "ground_state": {"method": "r²SCAN", "program": "dft", "energy_above_hull_meV_per_atom": 0, "magnetic_order": "none"}, "notes_on_the_results": {"notes": ["The mean ε₁ first rises through zero at 5.36 eV, but with an ε₂ of 3.1 that is too damped to count as a plasmon. With such a loss a zero counts only if its width is under a fifth of its energy, and this one's is more than that energy. The lowest zero that is sharp, or has little loss, is the plasmon at 7.66 eV.", "Up to 8 eV, the mean ε₂ of the transitions between bands has local peaks of 37 at 1.6 eV and 4.0 at 5.8 eV. It is already over 1 at 0.3 eV, the lowest energy that is looked at, so no onset is given. A clear window, in which it stays under 1 just above the plasmon, is looked for only where the plasmon lies under 5 eV.", "Between 0.5 and 5 eV, a small sphere of it in water absorbs with its most prominent peak at 4.10 eV, where its cross-section for each volume is 264 μm² per μm³ and ε is −3.4 + 1.7i. The sphere's plasmon needs ε₁ near −3.5 and a small ε₂.", "The remaining notes are on the crystal's structure and ground state.", "Learned potentials relaxed some other structures of this formula and put them higher, and DFT didn't calculate them, so one may still be lower."]}, "run_times": {"this_property": ["r²SCAN single point with independent-particle optics (2 atoms, 13×13×13 k-mesh, 12 empty bands): 7 s on 4 vCPUs (AMD EPYC)."]}}